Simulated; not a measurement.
{"formula": "Ti4IrC2", "space_group": "Cmcm", "property": "relaxed structure and formation energy", "method": {"name": "r²SCAN", "program": "dft", "known_error": "On alloys and other crystals with few anions or none in our tests, it missed measured formation enthalpies by 0.05 eV per atom and volumes by 1.5% on average. Its competing phases and elements may have used any of our builds. Put on one zero, their energies agreed within 0.13 meV per atom in nine of ten, but about one magnetic run in fifty ended in another state."}, "notes": ["A learned potential took the relaxation's first steps, and DFT finished it. No distortion of lower symmetry was looked for, except any that an order of spins or orbitals brings, so the crystal may be unstable against one.", "The values with spin–orbit coupling rest on a further run, with no atom moved. All the others leave it out.", "The hull is built from a list of measured and predicted phases of these elements, in the same method. Most of those were relaxed by a learned potential and then loosely by DFT, which in a few left the potential's cell as it was.", "In our tests the cohesive energies of 22 transition metals missed by 0.4 eV per atom on average, and a compound carries its elements' errors in proportion.", "The states at the Fermi level are averaged over about 0.1 eV.", "A label such as Ti1 counts that element's sites, in the structure's order.", "The formation energy is relative to ω-Ti (lower in r²SCAN than its usual form), fcc Ir and graphite.", "Our list of phases has no other structure of this formula, so none was compared."], "structure": {"cell": {"a": 3.072, "b": 10.494, "c": 11.222}, "sites": [["Ti", "4a", 0, 0, 0], ["Ti", "4c", 0, 0.4233, 0.25], ["Ti", "8f", 0, 0.2665, 0.6048], ["Ir", "4c", 0, 0.1096, 0.25], ["C", "8f", 0, 0.3658, 0.0594]], "relaxed_in": "r²SCAN", "before_relaxation": {"source": "a calculated one from the Alexandria database", "space_group": "Cmcm", "cell": {"a": 3.078, "b": 10.522, "c": 11.286}, "sites": [["Ti", "4a", 0, 0, 0], ["Ti", "4c", 0, 0.4223, 0.25], ["Ti", "8f", 0, 0.2668, 0.6038], ["Ir", "4c", 0, 0.1103, 0.25], ["C", "8f", 0, 0.3661, 0.0602]]}}, "values": {"formation_energy_eV_per_atom": -0.861, "energy_above_hull_meV_per_atom": 68, "cohesive_energy_eV_per_atom": 6.73, "band_gap_eV": 0.0, "states_at_fermi_level_per_eV_per_atom": 0.35, "unenhanced_sommerfeld_coefficient_mJ_per_K2_per_mol_of_atoms": 0.83, "density_g_per_cm3": 7.49, "volume_Å3_per_atom": 12.92, "magnetic_order": "none", "formation_energy_with_spin_orbit_eV_per_atom": -0.861, "band_gap_with_spin_orbit_eV": 0.0, "states_at_fermi_level_with_spin_orbit_per_eV_per_atom": 0.37, "dimensions_of_bonding": 3, "is_polar": false, "nearest_neighbours_Å": {"Ti–C": 2.12, "Ti–Ir": 2.49}, "neighbours": {"Ti1": "4 C at 2.19 Å, 2 Ir at 3.03 Å and 12 Ti at 3.03 to 3.30 Å", "Ti2": "2 C at 2.22 Å (148° apart), 3 Ir (2 at 2.49 and 1 at 3.29 Å) and 10 Ti (4 at 3.00, 2 at 3.07 and 4 at 3.30 Å)", "Ti3": "3 C (1 at 2.12 and 2 at 2.13 Å), 2 Ir at 2.59 Å and 10 Ti at 2.83 to 3.26 Å", "Ir": "9 Ti (6 at 2.49 to 2.59 and 3 at 3.03 to 3.29 Å) and 2 Ir at 3.07 Å", "C": "6 Ti at 2.12 to 2.22 Å [CTi₆ octahedron, angles 84 to 97°]"}, "lowest_mixture_of_other_formulas": [{"formula": "Ti6C5", "space_group": "C2/m", "share_of_atoms": 0.629, "formation_energy_eV_per_atom": -0.984, "structure_is_from": "Alexandria"}, {"formula": "Ti2Ir", "space_group": "I4/mmm", "share_of_atoms": 0.257, "formation_energy_eV_per_atom": -0.781, "structure_is_by_analogy": true}, {"formula": "TiIr", "space_group": "Cmmm", "share_of_atoms": 0.114, "formation_energy_eV_per_atom": -0.957, "structure_is_from": "OQMD"}], "energy_above_that_mixture_meV_per_atom": 68}, "notes_on_the_results": {"notes": ["Through its 4 C, Ti1 shares edges with 4 Ti, and corners with 12 Ti (Ti–C–Ti 93 to 176°). Through its 2 C, Ti2 shares corners with 10 Ti (Ti–C–Ti 87 to 166°). Through its 3 C, Ti3 shares edges with 3 Ti, and corners with 9 Ti (Ti–C–Ti 87 to 176°). That count leaves out Ir.", "No lower state came from starting with parallel or opposed spins."]}, "run_times": {"relaxation_and_ground_state": ["The learned potential PET-MAD, first guess at the structure, which DFT may not use (14 atoms): 10 s on 4 vCPUs (Intel Xeon).", "r²SCAN single point, 6 runs (14 atoms): from 11 s (192 k-points, light settings) to 25 s (192 k-points, spin-polarised, light settings) on 4 vCPUs (AMD EPYC), summing to 1.8 min.", "r²SCAN single point, 5 runs: from 11 s (14 atoms, 576 k-points) to 37 s (28 atoms, 96 k-points, spin-polarised, light settings) on 16 vCPUs (AMD EPYC), summing to 2.0 min.", "r²SCAN relaxation (14 atoms, 240 k-points, 7 steps): 14 s on 16 vCPUs (AMD EPYC).", "r²SCAN single point with band energies (14 atoms, 324 k-points, bands at 240 k-points): 17 s on 16 vCPUs (AMD EPYC).", "r²SCAN single point with density of states (14 atoms, 180 k-points, 1,440-point k-mesh for the density of states): 10 s on 16 vCPUs (AMD EPYC).", "r²SCAN+SOC single point with density of states (14 atoms, 180 k-points, 1,440-point k-mesh for the density of states): 40 s on 16 vCPUs (AMD EPYC).", "Together these used 61 vCPU-minutes."]}}